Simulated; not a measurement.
{"formula": "LaNi2Sn2", "space_group": "P4/nmm", "property": "Mössbauer parameters", "of": {"nucleus": "119Sn"}, "method": {"name": "r²SCAN", "program": "dft", "known_error": "In our tests its isomer shifts missed 27 measured ones by 0.12 mm/s on average, and its splittings were typically a quarter off, and too large for tin(II)."}, "notes": ["The parameters are for atoms at rest. Velocities are for the γ ray of 23.87 keV. The splitting has the sign of eQVzz, for the excited level's tabulated quadrupole moment Q of −132 mb (Stone, IAEA, INDC(NDS)-0833, 2021). A site's number counts its element's sites in the structure's order.", "The isomer shift is against CaSnO₃ or SnO₂, from the density at the nucleus by a straight line that is fitted to the measured shifts of 27 sites. How well it ranks similar crystals hasn't been tested.", "Spin–orbit coupling is left out, which can move the gradients at and beside Sn. In our tests it moved some heavy elements' by next to nothing, and Bi's in Bi₂Se₃ by over half."], "values": {"sites": {"Sn1": {"isomer_shift_mm_per_s": 1.71, "quadrupole_splitting_mm_per_s": 1.09, "Vzz_1e21_V_per_m2": -13.2, "asymmetry": 0, "Vzz_axis": "along c"}, "Sn2": {"isomer_shift_mm_per_s": 1.69, "quadrupole_splitting_mm_per_s": -0.13, "Vzz_1e21_V_per_m2": 1.62, "asymmetry": 0, "Vzz_axis": "along c (towards a neighbouring Ni)"}}, "mean_isomer_shift_mm_per_s": 1.7}, "structure": {"origin_choice": 2, "cell": {"a": 4.469, "c": 10.17}, "sites": [["La", "2c", 0.25, 0.25, 0.2396], ["Ni", "2a", 0.75, 0.25, 0], ["Ni", "2c", 0.25, 0.25, 0.6266], ["Sn", "2b", 0.75, 0.25, 0.5], ["Sn", "2c", 0.25, 0.25, 0.8767]], "relaxed_in": "r²SCAN", "starting_structure": "a calculated one from the Materials Project"}, "ground_state": {"method": "r²SCAN", "program": "dft", "energy_above_hull_meV_per_atom": 0, "magnetic_order": "none"}, "notes_on_the_results": {"notes": ["By Löwdin's projections, Sn1's valence shell holds 1.39 s and 2.92 p electrons, of which the p orbital along the axis of Vzz holds 1.11 electrons, and the two across it 0.90 each on average; Sn2's valence shell holds 1.41 s and 3.12 p electrons, of which the p orbital along the axis of Vzz holds 1.02 electrons, and the two across it 1.05 each on average. These counts move charge from anions to cations, so they compare only between sites with like neighbours, and to about 0.03 electron. In our tests such counts followed large changes of a gradient, but not always those of about 10%. In a few test crystals an s electron was worth about +3.6 mm/s of shift, and a p electron −0.4."]}, "run_times": {"this_property": ["r²SCAN single point with electric field gradients, 2 runs (10 atoms): 15 s (968 k-points) and 19 s (1,960 k-points) on 16 vCPUs (AMD EPYC).", "r²SCAN single point (10 atoms, 432 k-points): 21 s on 4 vCPUs (AMD EPYC).", "Together these used 10 vCPU-minutes."]}}